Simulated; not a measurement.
{"formula": "Mg2(BO3)F", "space_group": "Pnma", "property": "shifts of the vibrations at Γ with pressure", "method": {"name": "harmonic modes at Γ, from force constants by perturbation theory in r²SCAN, in cells with 2% less and more volume, with the shape and atoms relaxed", "program": "The DFT code, with our own scripts for the modes and their slopes", "known_error": "In our tests on 14 insulators without moments, half of 62 measured slopes, all under 10 cm⁻¹ per GPa, were met within 0.4, and nine in ten within 1.1."}, "notes": ["A Grüneisen parameter is −d ln ν/d ln V, and a slope is that times the frequency over the bulk modulus, both at zero pressure and 0 K.", "In our tests, two codes' Grüneisen parameters differed by up to 0.15 for lines above 170 cm⁻¹, and mostly by up to 0.4 for those from 90 to 150, and none under 90 was compared. For a line near 90 cm⁻¹ that pressure softens fast, they were −5.9 and −4.4.", "Polar modes are taken at their transverse frequencies.", "The remaining notes are on the crystal's structure and ground state.", "The gap in r²SCAN is typically 20 to 30% too narrow, by our tests."], "structure": {"cell": {"a": 9.328, "b": 3.091, "c": 9.41}, "sites": [["Mg", "4c", 0.1017, 0.25, 0.1813], ["Mg", "4c", 0.1345, 0.25, 0.57], ["B", "4c", 0.173, 0.25, 0.87], ["O", "4c", 0.0285, 0.25, 0.8571], ["O", "4c", 0.2387, 0.25, 0.0025], ["O", "4c", 0.2569, 0.25, 0.7483], ["F", "4c", 0.0081, 0.25, 0.39]], "relaxed_in": "r²SCAN", "starting_structure": "a measured one from the Crystallography Open Database"}, "values": {"highest_mode_slope_cm-1_per_GPa": 6.0, "highest_mode_gruneisen_parameter": 0.55, "least_gruneisen_parameter_of_modes_from_50_cm-1": -1.4, "modes": [{"frequency_cm-1": 100, "symmetry": "Au", "allowed_in": "neither Raman nor infrared", "gruneisen_parameter": -1.4, "slope_cm-1_per_GPa": -1.1, "kinetic_energy_and_motion": "O 55%, Mg 43%"}, {"frequency_cm-1": 111, "symmetry": "B1g", "allowed_in": "Raman", "gruneisen_parameter": -1.0, "slope_cm-1_per_GPa": -0.8, "kinetic_energy_and_motion": "O 49%, Mg 45%"}, {"frequency_cm-1": 119, "symmetry": "B3g", "allowed_in": "Raman", "gruneisen_parameter": -0.1, "slope_cm-1_per_GPa": -0.1, "kinetic_energy_and_motion": "O 60%, Mg 38%"}, {"frequency_cm-1": 136, "symmetry": "Au", "allowed_in": "neither Raman nor infrared", "gruneisen_parameter": 0.0, "slope_cm-1_per_GPa": 0.1, "kinetic_energy_and_motion": "Mg 41%, F 34%, O 25%"}, {"frequency_cm-1": 136, "symmetry": "Ag", "allowed_in": "Raman", "gruneisen_parameter": 0.8, "slope_cm-1_per_GPa": 0.8, "kinetic_energy_and_motion": "Mg 47%, O 45%"}, {"frequency_cm-1": 151, "symmetry": "B2g", "allowed_in": "Raman", "gruneisen_parameter": 0.1, "slope_cm-1_per_GPa": 0.1, "kinetic_energy_and_motion": "O 45%, Mg 44%"}, {"frequency_cm-1": 161, "symmetry": "Ag", "allowed_in": "Raman", "gruneisen_parameter": -0.4, "slope_cm-1_per_GPa": -0.5, "kinetic_energy_and_motion": "Mg 48%, O 37%"}, {"frequency_cm-1": 165, "symmetry": "B1u", "allowed_in": "infrared", "gruneisen_parameter": 1.1, "slope_cm-1_per_GPa": 1.4, "kinetic_energy_and_motion": "O 43%, Mg 36%, F 19%"}, {"frequency_cm-1": 171, "symmetry": "B3u", "allowed_in": "infrared", "gruneisen_parameter": -0.24, "slope_cm-1_per_GPa": -0.3, "kinetic_energy_and_motion": "O 69%, F 17%"}, {"frequency_cm-1": 186, "symmetry": "B3g", "allowed_in": "Raman", "gruneisen_parameter": 1.5, "slope_cm-1_per_GPa": 2.1, "kinetic_energy_and_motion": "Mg 46%, O 39%"}, {"frequency_cm-1": 189, "symmetry": "B2u", "allowed_in": "infrared", "gruneisen_parameter": 1.05, "slope_cm-1_per_GPa": 1.5, "kinetic_energy_and_motion": "Mg 51%, O 42%"}, {"frequency_cm-1": 202, "symmetry": "B1g", "allowed_in": "Raman", "gruneisen_parameter": 1.15, "slope_cm-1_per_GPa": 1.8, "kinetic_energy_and_motion": "Mg 51%, O 43%"}, {"frequency_cm-1": 203, "symmetry": "B3u", "allowed_in": "infrared", "gruneisen_parameter": 1.07, "slope_cm-1_per_GPa": 1.7, "kinetic_energy_and_motion": "Mg 68%, F 30%"}, {"frequency_cm-1": 208, "symmetry": "B1u", "allowed_in": "infrared", "gruneisen_parameter": 0.1, "slope_cm-1_per_GPa": 0.2, "kinetic_energy_and_motion": "O 59%, Mg 22%"}, {"frequency_cm-1": 208, "symmetry": "Ag", "allowed_in": "Raman", "gruneisen_parameter": 1.16, "slope_cm-1_per_GPa": 1.9, "kinetic_energy_and_motion": "O 44%, Mg 38%"}, {"frequency_cm-1": 234, "symmetry": "B2u", "allowed_in": "infrared", "gruneisen_parameter": 2.05, "slope_cm-1_per_GPa": 3.7, "kinetic_energy_and_motion": "O 64%, F 28%"}, {"frequency_cm-1": 242, "symmetry": "Au", "allowed_in": "neither Raman nor infrared", "gruneisen_parameter": 2.58, "slope_cm-1_per_GPa": 4.8, "kinetic_energy_and_motion": "O 79%; shifts BO₃ groups"}, {"frequency_cm-1": 245, "symmetry": "B1g", "allowed_in": "Raman", "gruneisen_parameter": 2.29, "slope_cm-1_per_GPa": 4.3, "kinetic_energy_and_motion": "O 86%; turns BO₃ groups"}, {"frequency_cm-1": 255, "symmetry": "B3g", "allowed_in": "Raman", "gruneisen_parameter": 1.74, "slope_cm-1_per_GPa": 3.4, "kinetic_energy_and_motion": "O 64%, Mg 25%; stretches Mg–O"}, {"frequency_cm-1": 259, "symmetry": "B1u", "allowed_in": "infrared", "gruneisen_parameter": 2.05, "slope_cm-1_per_GPa": 4.1, "kinetic_energy_and_motion": "Mg 49%, F 48%; stretches Mg–F"}, {"frequency_cm-1": 261, "symmetry": "B3u", "allowed_in": "infrared", "gruneisen_parameter": 2.46, "slope_cm-1_per_GPa": 4.9, "kinetic_energy_and_motion": "Mg 61%, F 24%; stretches Mg–F"}, {"frequency_cm-1": 268, "symmetry": "Ag", "allowed_in": "Raman", "gruneisen_parameter": 1.08, "slope_cm-1_per_GPa": 2.2, "kinetic_energy_and_motion": "F 37%, O 37%, Mg 24%"}, {"frequency_cm-1": 274, "symmetry": "B2g", "allowed_in": "Raman", "gruneisen_parameter": 1.13, "slope_cm-1_per_GPa": 2.4, "kinetic_energy_and_motion": "Mg 42%, O 32%, F 19%"}, {"frequency_cm-1": 275, "symmetry": "B2u", "allowed_in": "infrared", "gruneisen_parameter": 1.9, "slope_cm-1_per_GPa": 4.0, "kinetic_energy_and_motion": "F 44%, O 42%; stretches Mg–F"}, {"frequency_cm-1": 276, "symmetry": "Au", "allowed_in": "neither Raman nor infrared", "gruneisen_parameter": 1.77, "slope_cm-1_per_GPa": 3.8, "kinetic_energy_and_motion": "F 59%, O 27%; stretches Mg–F"}, {"frequency_cm-1": 301, "symmetry": "B2g", "allowed_in": "Raman", "gruneisen_parameter": 1.79, "slope_cm-1_per_GPa": 4.1, "kinetic_energy_and_motion": "F 55%, Mg 32%; stretches Mg–F"}, {"frequency_cm-1": 304, "symmetry": "B1g", "allowed_in": "Raman", "gruneisen_parameter": 1.26, "slope_cm-1_per_GPa": 2.9, "kinetic_energy_and_motion": "F 83%"}, {"frequency_cm-1": 306, "symmetry": "B3u", "allowed_in": "infrared", "gruneisen_parameter": 1.26, "slope_cm-1_per_GPa": 3.0, "kinetic_energy_and_motion": "F 41%, Mg 34%, O 21%"}, {"frequency_cm-1": 306, "symmetry": "Ag", "allowed_in": "Raman", "gruneisen_parameter": 2.44, "slope_cm-1_per_GPa": 5.7, "kinetic_energy_and_motion": "F 49%, Mg 38%; stretches Mg–F"}, {"frequency_cm-1": 308, "symmetry": "B3g", "allowed_in": "Raman", "gruneisen_parameter": 1.31, "slope_cm-1_per_GPa": 3.1, "kinetic_energy_and_motion": "F 77%, O 20%"}, {"frequency_cm-1": 309, "symmetry": "B1u", "allowed_in": "infrared", "gruneisen_parameter": 1.73, "slope_cm-1_per_GPa": 4.1, "kinetic_energy_and_motion": "Mg 48%, F 29%, O 20%"}, {"frequency_cm-1": 312, "symmetry": "B2g", "allowed_in": "Raman", "gruneisen_parameter": 1.0, "slope_cm-1_per_GPa": 2.4, "kinetic_energy_and_motion": "Mg 60%, O 34%"}, {"frequency_cm-1": 333, "symmetry": "B2g", "allowed_in": "Raman", "gruneisen_parameter": 1.17, "slope_cm-1_per_GPa": 3.0, "kinetic_energy_and_motion": "Mg 47%, O 32%, F 16%"}, {"frequency_cm-1": 346, "symmetry": "Ag", "allowed_in": "Raman", "gruneisen_parameter": 1.87, "slope_cm-1_per_GPa": 5.0, "kinetic_energy_and_motion": "Mg 47%, O 37%; stretches Mg–O"}, {"frequency_cm-1": 357, "symmetry": "B2g", "allowed_in": "Raman", "gruneisen_parameter": 1.34, "slope_cm-1_per_GPa": 3.7, "kinetic_energy_and_motion": "O 47%, Mg 25%, F 22%"}, {"frequency_cm-1": 357, "symmetry": "B1u", "allowed_in": "infrared", "gruneisen_parameter": 1.54, "slope_cm-1_per_GPa": 4.2, "kinetic_energy_and_motion": "Mg 49%, F 29%, O 17%"}, {"frequency_cm-1": 358, "symmetry": "B3u", "allowed_in": "infrared", "gruneisen_parameter": 1.54, "slope_cm-1_per_GPa": 4.2, "kinetic_energy_and_motion": "O 38%, F 33%, Mg 22%; stretches Mg–F"}, {"frequency_cm-1": 369, "symmetry": "B1u", "allowed_in": "infrared", "gruneisen_parameter": 1.45, "slope_cm-1_per_GPa": 4.1, "kinetic_energy_and_motion": "O 48%, Mg 30%, F 15%"}, {"frequency_cm-1": 382, "symmetry": "B2u", "allowed_in": "infrared", "gruneisen_parameter": 2.13, "slope_cm-1_per_GPa": 6.2, "kinetic_energy_and_motion": "Mg 45%, O 44%; stretches Mg–O"}, {"frequency_cm-1": 382, "symmetry": "Au", "allowed_in": "neither Raman nor infrared", "gruneisen_parameter": 2.2, "slope_cm-1_per_GPa": 6.5, "kinetic_energy_and_motion": "Mg 48%, O 43%; stretches Mg–O"}, {"frequency_cm-1": 389, "symmetry": "B1g", "allowed_in": "Raman", "gruneisen_parameter": 2.22, "slope_cm-1_per_GPa": 6.6, "kinetic_energy_and_motion": "Mg 45%, O 38%; stretches Mg–O and Mg–F"}, {"frequency_cm-1": 389, "symmetry": "B3g", "allowed_in": "Raman", "gruneisen_parameter": 2.22, "slope_cm-1_per_GPa": 6.6, "kinetic_energy_and_motion": "O 43%, Mg 42%; stretches Mg–O"}, {"frequency_cm-1": 398, "symmetry": "B1u", "allowed_in": "infrared", "gruneisen_parameter": 1.32, "slope_cm-1_per_GPa": 4.0, "kinetic_energy_and_motion": "Mg 49%, O 38%; stretches Mg–O"}, {"frequency_cm-1": 406, "symmetry": "B2g", "allowed_in": "Raman", "gruneisen_parameter": 1.38, "slope_cm-1_per_GPa": 4.3, "kinetic_energy_and_motion": "Mg 47%, O 36%; stretches Mg–O"}, {"frequency_cm-1": 406, "symmetry": "B3u", "allowed_in": "infrared", "gruneisen_parameter": 1.79, "slope_cm-1_per_GPa": 5.6, "kinetic_energy_and_motion": "O 45%, Mg 42%; stretches Mg–O and Mg–F"}, {"frequency_cm-1": 413, "symmetry": "Ag", "allowed_in": "Raman", "gruneisen_parameter": 1.64, "slope_cm-1_per_GPa": 5.2, "kinetic_energy_and_motion": "F 38%, Mg 34%, O 25%; stretches Mg–F and Mg–O"}, {"frequency_cm-1": 418, "symmetry": "Ag", "allowed_in": "Raman", "gruneisen_parameter": 1.35, "slope_cm-1_per_GPa": 4.3, "kinetic_energy_and_motion": "F 41%, Mg 32%, O 26%; stretches Mg–O"}, {"frequency_cm-1": 419, "symmetry": "B3u", "allowed_in": "infrared", "gruneisen_parameter": 1.57, "slope_cm-1_per_GPa": 5.1, "kinetic_energy_and_motion": "Mg 46%, O 39%; stretches Mg–O"}, {"frequency_cm-1": 423, "symmetry": "B2u", "allowed_in": "infrared", "gruneisen_parameter": 1.91, "slope_cm-1_per_GPa": 6.2, "kinetic_energy_and_motion": "Mg 47%, O 46%; stretches Mg–O"}, {"frequency_cm-1": 424, "symmetry": "Au", "allowed_in": "neither Raman nor infrared", "gruneisen_parameter": 1.96, "slope_cm-1_per_GPa": 6.4, "kinetic_energy_and_motion": "Mg 49%, O 48%; stretches Mg–O"}, {"frequency_cm-1": 424, "symmetry": "B2g", "allowed_in": "Raman", "gruneisen_parameter": 1.32, "slope_cm-1_per_GPa": 4.3, "kinetic_energy_and_motion": "F 67%, Mg 27%; stretches Mg–F"}, {"frequency_cm-1": 427, "symmetry": "B1g", "allowed_in": "Raman", "gruneisen_parameter": 1.85, "slope_cm-1_per_GPa": 6.1, "kinetic_energy_and_motion": "O 47%, Mg 47%; stretches Mg–O"}, {"frequency_cm-1": 428, "symmetry": "B3g", "allowed_in": "Raman", "gruneisen_parameter": 1.93, "slope_cm-1_per_GPa": 6.3, "kinetic_energy_and_motion": "O 50%, Mg 46%; stretches Mg–O"}, {"frequency_cm-1": 454, "symmetry": "B3u", "allowed_in": "infrared", "gruneisen_parameter": 0.91, "slope_cm-1_per_GPa": 3.2, "kinetic_energy_and_motion": "Mg 66%, F 19%"}, {"frequency_cm-1": 468, "symmetry": "Ag", "allowed_in": "Raman", "gruneisen_parameter": 0.97, "slope_cm-1_per_GPa": 3.5, "kinetic_energy_and_motion": "Mg 77%, O 16%"}, {"frequency_cm-1": 495, "symmetry": "B2g", "allowed_in": "Raman", "gruneisen_parameter": 1.11, "slope_cm-1_per_GPa": 4.2, "kinetic_energy_and_motion": "Mg 59%, O 31%; stretches Mg–O"}, {"frequency_cm-1": 497, "symmetry": "B1u", "allowed_in": "infrared", "gruneisen_parameter": 1.09, "slope_cm-1_per_GPa": 4.2, "kinetic_energy_and_motion": "Mg 66%, F 19%; stretches Mg–F and Mg–O"}, {"frequency_cm-1": 617, "symmetry": "B3u", "allowed_in": "infrared", "gruneisen_parameter": 0.48, "slope_cm-1_per_GPa": 2.3, "kinetic_energy_and_motion": "O 86%; bends BO₃ groups"}, {"frequency_cm-1": 630, "symmetry": "B2g", "allowed_in": "Raman", "gruneisen_parameter": 0.47, "slope_cm-1_per_GPa": 2.3, "kinetic_energy_and_motion": "O 88%; bends BO₃ groups"}, {"frequency_cm-1": 633, "symmetry": "B1u", "allowed_in": "infrared", "gruneisen_parameter": 0.55, "slope_cm-1_per_GPa": 2.7, "kinetic_energy_and_motion": "O 85%; bends BO₃ groups"}, {"frequency_cm-1": 648, "symmetry": "Ag", "allowed_in": "Raman", "gruneisen_parameter": 0.57, "slope_cm-1_per_GPa": 2.8, "kinetic_energy_and_motion": "O 85%; bends BO₃ groups"}, {"frequency_cm-1": 657, "symmetry": "Ag", "allowed_in": "Raman", "gruneisen_parameter": 0.63, "slope_cm-1_per_GPa": 3.2, "kinetic_energy_and_motion": "O 87%; bends BO₃ groups"}, {"frequency_cm-1": 661, "symmetry": "B3u", "allowed_in": "infrared", "gruneisen_parameter": 0.59, "slope_cm-1_per_GPa": 3.0, "kinetic_energy_and_motion": "O 82%; bends BO₃ groups"}, {"frequency_cm-1": 663, "symmetry": "B1u", "allowed_in": "infrared", "gruneisen_parameter": 0.56, "slope_cm-1_per_GPa": 2.8, "kinetic_energy_and_motion": "O 84%; bends BO₃ groups"}, {"frequency_cm-1": 666, "symmetry": "B2g", "allowed_in": "Raman", "gruneisen_parameter": 0.7, "slope_cm-1_per_GPa": 3.6, "kinetic_energy_and_motion": "O 85%; bends BO₃ groups"}, {"frequency_cm-1": 733, "symmetry": "Au", "allowed_in": "neither Raman nor infrared", "gruneisen_parameter": -0.17, "slope_cm-1_per_GPa": -1.0, "kinetic_energy_and_motion": "B 76%, O 24%; bends BO₃ groups"}, {"frequency_cm-1": 734, "symmetry": "B3g", "allowed_in": "Raman", "gruneisen_parameter": -0.17, "slope_cm-1_per_GPa": -1.0, "kinetic_energy_and_motion": "B 76%, O 24%; bends BO₃ groups"}, {"frequency_cm-1": 734, "symmetry": "B1g", "allowed_in": "Raman", "gruneisen_parameter": -0.16, "slope_cm-1_per_GPa": -0.9, "kinetic_energy_and_motion": "B 75%, O 24%; bends BO₃ groups"}, {"frequency_cm-1": 734, "symmetry": "B2u", "allowed_in": "infrared", "gruneisen_parameter": -0.16, "slope_cm-1_per_GPa": -0.9, "kinetic_energy_and_motion": "B 76%, O 24%; bends BO₃ groups"}, {"frequency_cm-1": 971, "symmetry": "B3u", "allowed_in": "infrared", "gruneisen_parameter": 0.64, "slope_cm-1_per_GPa": 4.7, "kinetic_energy_and_motion": "O 96%; stretches B–O symmetrically"}, {"frequency_cm-1": 973, "symmetry": "B1u", "allowed_in": "infrared", "gruneisen_parameter": 0.67, "slope_cm-1_per_GPa": 5.0, "kinetic_energy_and_motion": "O 98%; stretches B–O symmetrically"}, {"frequency_cm-1": 974, "symmetry": "B2g", "allowed_in": "Raman", "gruneisen_parameter": 0.64, "slope_cm-1_per_GPa": 4.8, "kinetic_energy_and_motion": "O 96%; stretches B–O symmetrically"}, {"frequency_cm-1": 981, "symmetry": "Ag", "allowed_in": "Raman", "gruneisen_parameter": 0.65, "slope_cm-1_per_GPa": 4.9, "kinetic_energy_and_motion": "O 99%; stretches B–O symmetrically"}, {"frequency_cm-1": 1222, "symmetry": "Ag", "allowed_in": "Raman", "gruneisen_parameter": 0.71, "slope_cm-1_per_GPa": 6.6, "kinetic_energy_and_motion": "B 76%, O 23%; stretches B–O antisymmetrically"}, {"frequency_cm-1": 1225, "symmetry": "B1u", "allowed_in": "infrared", "gruneisen_parameter": 0.71, "slope_cm-1_per_GPa": 6.7, "kinetic_energy_and_motion": "B 77%, O 23%; stretches B–O antisymmetrically"}, {"frequency_cm-1": 1295, "symmetry": "B3u", "allowed_in": "infrared", "gruneisen_parameter": 0.61, "slope_cm-1_per_GPa": 6.1, "kinetic_energy_and_motion": "B 73%, O 27%; stretches B–O antisymmetrically"}, {"frequency_cm-1": 1336, "symmetry": "B2g", "allowed_in": "Raman", "gruneisen_parameter": 0.66, "slope_cm-1_per_GPa": 6.8, "kinetic_energy_and_motion": "B 71%, O 28%; stretches B–O antisymmetrically"}, {"frequency_cm-1": 1370, "symmetry": "Ag", "allowed_in": "Raman", "gruneisen_parameter": 0.6, "slope_cm-1_per_GPa": 6.3, "kinetic_energy_and_motion": "B 73%, O 26%; stretches B–O antisymmetrically"}, {"frequency_cm-1": 1390, "symmetry": "B3u", "allowed_in": "infrared", "gruneisen_parameter": 0.62, "slope_cm-1_per_GPa": 6.6, "kinetic_energy_and_motion": "B 70%, O 29%; stretches B–O antisymmetrically"}, {"frequency_cm-1": 1416, "symmetry": "B2g", "allowed_in": "Raman", "gruneisen_parameter": 0.57, "slope_cm-1_per_GPa": 6.2, "kinetic_energy_and_motion": "B 70%, O 30%; stretches B–O antisymmetrically"}, {"frequency_cm-1": 1433, "symmetry": "B1u", "allowed_in": "infrared", "gruneisen_parameter": 0.55, "slope_cm-1_per_GPa": 6.0, "kinetic_energy_and_motion": "B 69%, O 30%; stretches B–O antisymmetrically"}], "bulk_modulus_GPa": 130, "percent_change_of_axes_for_1_percent_of_volume": {"a": 0.27, "b": 0.45, "c": 0.29}}, "ground_state": {"method": "r²SCAN", "program": "dft", "energy_above_hull_meV_per_atom": 4, "magnetic_order": "none"}, "notes_on_the_results": {"notes": ["A separate calculation of its harmonic spectrum, by frozen waves, found no imaginary mode at its own wavevectors."]}, "run_times": {"this_property": ["r²SCAN relaxation in a fixed cell, 6 runs (28 atoms, 144 k-points): from 7 s (2 steps) to 21 s (5 steps) on 16 vCPUs (AMD EPYC), summing to 94 s.", "r²SCAN DFPT Γ-point phonons with their ground state, 3 runs (28 atoms, 32 k-points): 39 to 49 s each on 16 vCPUs (AMD EPYC), summing to 2.1 min.", "Together these used 59 vCPU-minutes."]}}